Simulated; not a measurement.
{"formula": "C24H24MnN6O8S2", "space_group": "P-1", "property": "band gap", "method": {"name": "HSE06, without phonons or spin–orbit coupling", "program": "dft", "known_error": "In our tests on eight chalcogenides of divalent manganese, HSE06 missed the measured gap by 0.3 eV on average, and was about 1 eV too narrow in the one oxide."}, "notes": ["The least direct gap is taken within one spin.", "Coordinates of k are in the reciprocal axes of the conventional cell.", "The remaining notes are on the crystal's structure and ground state.", "r²SCAN+rVV10 can choose the wrong magnetic order, or give one to a crystal that really has none."], "caution": "The crystal's structure or ground state is in some doubt; see the notes after the results.", "values": {"band_gap_eV": 2.4, "gap_type": "between opposite spins", "valence_top_at": "zone-boundary point k = (0, 0.5, 0)", "conduction_bottom_at": "zone-boundary point k = (0.5, −0.5, 0.5)", "least_direct_gap_eV": 2.49, "least_direct_gap_at": "zone-boundary point k = (0, 0.5, 0)"}, "structure": {"cell": {"a": 5.87, "b": 6.904, "c": 15.277, "alpha": 101.48, "beta": 99.14, "gamma": 96.32}, "sites": [["N", "2i", 0.1743, 0.7611, 0.5299], ["N", "2i", 0.2584, 0.2642, 0.0892], ["N", "2i", 0.3868, 0.7423, 0.5492], ["H", "2i", 0.0554, 0.3675, 0.2326], ["H", "2i", 0.1772, 0.3869, 0.0866], ["H", "2i", 0.1801, 0.8621, 0.694], ["H", "2i", 0.2557, 0.3242, 0.5499], ["H", "2i", 0.2151, 0.6729, 0.9675], ["H", "2i", 0.2173, 0.3561, 0.3918], ["H", "2i", 0.2766, 0.8561, 0.2475], ["H", "2i", 0.3912, 0.2704, 0.0539], ["H", "2i", 0.371, 0.7964, 0.0566], ["H", "2i", 0.411, 0.3481, 0.7141], ["H", "2i", 0.3458, 0.8593, 0.8532], ["H", "2i", 0.4317, 0.8686, 0.4103], ["Mn", "1a", 0, 0, 0], ["C", "2i", 0.0754, 0.2504, 0.7422], ["C", "2i", 0.0985, 0.765, 0.4384], ["C", "2i", 0.1406, 0.2882, 0.5952], ["C", "2i", 0.1619, 0.8134, 0.2918], ["C", "2i", 0.2275, 0.2998, 0.6863], ["C", "2i", 0.2228, 0.3181, 0.2491], ["C", "2i", 0.2486, 0.8202, 0.382], ["C", "2i", 0.3137, 0.3131, 0.3378], ["C", "2i", 0.3481, 0.2599, 0.1803], ["C", "2i", 0.3463, 0.8112, 0.7106], ["C", "2i", 0.4387, 0.8089, 0.7991], ["C", "2i", 0.468, 0.747, 0.6409], ["O", "2i", 0.08, 0.4442, 0.9068], ["O", "2i", 0.089, 0.0882, 0.8815], ["O", "2i", 0.277, 0.8115, 1], ["O", "2i", 0.4337, 0.3137, 0.8736], ["S", "2i", 0.1797, 0.2768, 0.859]], "relaxed_in": "r²SCAN+rVV10", "starting_structure": "a measured one from the Crystallography Open Database"}, "ground_state": {"method": "r²SCAN+rVV10", "program": "dft", "energy_above_hull_meV_per_atom": 235, "band_gap_eV": 1.38, "magnetic_order": "ferromagnetic", "kind_of_order_is_decided_in_this_method": false}, "notes_on_the_results": {"notes": ["The valence top is in the majority spin, and the conduction bottom in the other.", "The remaining notes are on the crystal's structure and ground state.", "Its volume ends 5% smaller than in the measured structure from which it began. The calculation leaves out thermal and zero-point expansion.", "The magnetic order is undecided, since the lowest states are too close to rank with confidence.", "The gap depends on the order: in r²SCAN+rVV10 and on the same k-points, another state, with opposed spins and no net moment, has a gap that is 0.10 eV wider."]}, "run_times": {"this_property": ["HSE06 single point with band energies (65 atoms, 18 k-points, bands at 6 k-points, spin-polarised): 1.8 min on 32 vCPUs (AMD EPYC)."]}}